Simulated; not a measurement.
{"title": "Selective deposition: binding and first reactions of AsH₃ [arsine] on Si₀.₅Ge₀.₅(100)-(2×1), with one Cl on each dimer atom", "notation": "A star marks what is bound to the surface.", "series": [{"series": "Selective deposition: AsH₃ [arsine] on each surface", "what_changes": "the surface"}, {"series": "Selective deposition: each precursor on Si₀.₅Ge₀.₅(100)-(2×1), with one Cl on each dimer atom", "what_changes": "the precursor"}], "method": {"slab": "The slab was cut from the bulk crystal, with 7 atomic layers and an H-capped back. The lowest 2 layers and their H are held. For this record DFT relaxed all but the 32 held atoms of the slab's 80 (Ge₂₈Si₂₈H₁₆Cl₈), in a periodic cell of 11.07 by 11.07 Å at 90° (1.22 nm²) that is 27.5 Å high.", "dft": "Plane-wave PAW DFT, with a cutoff of 510 eV (around which the plane waves fade out), a 2×2 mesh of k-points shifted from Γ by 0.5 and 0.5 of a step, Gaussian smearing of 0.01 eV and a dipole correction. Each gas is one molecule in a box, at the same cutoff. Structures were converged on r²SCAN+rVV10's own forces, to 0.03 eV/Å unless a doubt says otherwise, by our optimiser, in which a learned potential only chooses the next point. Each energy is then a single point with a search for lower electronic states, magnetic ones included. The values in HSE06-D3(BJ), optB88-vdW, rev-vdW-DF2 and ωB97M-V are such single points on r²SCAN+rVV10's structures, and not those methods' own minima or saddles.", "search_for_poses": "Poses of the whole molecule were proposed by the learned potential PET-MAD-S 1.6.0 and another learned potential, from 208 starts and by brief heating. DFT relaxed 7 of the lowest. The bound state is the lowest that stayed whole, of those and of the reactions' own starts, and a lower one may exist.", "search_for_reactions": "The sorts of reaction were chosen by rule, from the molecule's groups and the face's sites. Each was searched with the potential PET-MAD (PET-MAD-S 1.6, learned from r²SCAN without spin), with D3(BJ) added, from many docked starts at a few sites of each kind and from the lowest poses, by climbing from half-made bonds and by driving them. A second search with a learned potential proposed further paths. DFT followed the likeliest paths of the likeliest sorts, going by their tops and by how firmly their products are held. A product is its own path's, and a lower one may lie at another site. A saddle has a negative curvature in DFT, and was followed down on both sides. No barrier was searched for between the gas, the bound state and a path's own start. A lower path, or another reaction altogether, may exist.", "warnings": "The optimiser's points go through the program's interface for dynamics, which can warn of a trajectory's energy whenever the search jumps to an unrelated structure. A real change of electronic state at a given structure shows against its single point, and is then listed as a doubt.", "states": "All of these are r²SCAN+rVV10's, unless a key names another method. An atom's number is its place in the cell, and a bonded neighbour is any atom within about 1.3 times the sum of the covalent radii, which at a saddle can be a mere contact. Energies count from the surface before the step, with any arriving gas far away. An imaginary wavenumber is from DFT's curvature along a direction that the optimiser's model gave, so its size is a lower limit. Bader's charges are left out where their basins were doubtful, and on a slab with covalent bonds between like atoms, where their signs can mislead. Löwdin's are on another scale, and are too positive by the electrons that their orbitals miss, as their mean shows. A slab's gap and edges are those of the whole thin slab at its k-points, surface states and underside included, so they aren't the material's own. Those points omit Γ, so they can overstate even the slab's gap, and serve only to compare states. Where a molecule has no bound empty level, its LUMO is a state of its box. The dipole is the whole cell's, and is positive where its positive end is on top. Lists of vibrations hold the other atoms still, and so can give a smaller imaginary one. Positions are those of the molecule and the atoms that hold it, with the vacuum along +z."}, "known_errors": ["This method's transition states missed our check against measurements: r²SCAN+rVV10 put 18 of 19, mostly of small molecules on silicon and metals, lower against the gas than experiments do, and was off by 0.38 eV on average (76% of their mean size, or 3.7 decades in a rate at 250 °C), and rev-vdW-DF2 by 0.30 eV (59%). A second check judged r²SCAN+rVV10's mean errors by pass marks that we fixed beforehand. Its measurements are mostly of small molecules, and its desorptions mostly of weakly bound ones, near 200 K. The 55 free-energy barriers to desorption from metals were 22% off, mostly too high, which passes, but is no better than guessing one value for all (rev-vdW-DF2 was 30% off, mostly too low, and misses). Without Au and Ag r²SCAN+rVV10's error is 32%, which would miss. The 31 on bare oxides and graphite were 18% off, which passes (rev-vdW-DF2 was 29% off, and misses). The 20 prefactors of desorption were 1.5 decades off, mostly too high, which only just passes, but is no better than guessing one value for all. The 16 free-energy barriers to a first reaction on metals were 26% off, mostly too low, which misses (rev-vdW-DF2 was 26% off, mostly too low, and misses). The 14 free-energy barriers to a layer's decomposition on metals were 51% off, mostly too high, which misses, and is no better than guessing one value for all (rev-vdW-DF2 was 50% off, and misses). The worst was four times too high, in a perfect layer that left its fragments no free site, and 3 more layers gave no value. The 10 chances that a precursor reacts at a collision were 4.2 decades off, too high in 8, which misses, and is no better than guessing one value for all (rev-vdW-DF2 was 4.0 decades off, too high in 8, and misses). About half of those references are our estimates from the dose that saturates a face, whereas the calculation is for its best site. The 12 chances that H₂ or CH₄ reacts at a collision with a metal were 1.6 decades off, too high in 12, which passes (rev-vdW-DF2 was 1.0 decades off, too high in 10, and passes). The 43 full layers' densities were 27% off, which misses. On metals the outcome was right for 42 of 43 molecules that react on heating, and 18 of 27 that leave whole, which misses. Another 5 of its slowest cases hadn't ended. No rate was checked for a precursor of Mo, Ru or Hf, on a native oxide, or for any precursor on a layer.", "In r²SCAN+rVV10, 39 bound states moved by 0.02 eV on average (1% of the binding), and by 0.2 eV at most. The tops of 34 fastest reactions moved by 0.11 eV (11% of the barrier): four were lower by 0.1 to 0.5 eV, and three were higher, the worst by 0.8 and 1.2 eV. Once a slower reaction's top fell by 0.5 eV, which made it the fastest. Both searches share their potentials and their rules for sites, so they can miss the same path.", "Outside the rates, energies are electronic ones, extrapolated to no smearing, with no zero-point, thermal or entropy terms and no spin–orbit coupling. They hold for this slab and coverage, and the slab's size wasn't varied for this case.", "The face is one ideal slab, without steps, defects or impurities other than any that its description names, and it carries one such molecule in each cell.", "These are calculated steps on ideal slabs, and no forecast of whether or where a film grows, even where the methods agree. A rule that we built on such steps called 22 of 50 published cases of selective deposition rightly (44%), where always saying “no selectivity” gets 25."], "doubts": ["The alloy is one random arrangement, with each layer half Ge and every dimer Si–Ge, whereas Ge gathers at a real face."], "binding": {"value": {"quantity": "adsorption energy, which is negative where it binds. With its sign turned it's the barrier to desorption, if none lies in the way of adsorption", "eV": {"r²SCAN+rVV10": -0.16, "HSE06-D3(BJ)": -0.21, "optB88-vdW": -0.2, "rev-vdW-DF2": -0.14, "ωB97M-V": -0.17}, "agreement": "The slab's 5 methods with dispersion agree on the sign, and span 0.07 eV, or 44% of r²SCAN+rVV10's value."}, "relaxed_poses_above_the_lowest_in_r²SCAN+rVV10_eV": "0.00, 0.00, 0.00, 0.01, 0.01, 0.01, 0.01. These are the relaxations' own energies, before any search for a lower magnetic state.", "held_by": "no bond or hydrogen bond, going by distances", "shortest_distances_Å": {"its As to the face's Cl": 3.63}, "states": {"the surface alone": {"bonded_neighbours_Å": {"Cl73": "Si49 2.05", "Cl78": "Ge54 2.16"}, "loewdin_charges_e": {"Cl73": -0.17, "Cl78": -0.22, "mean of all atoms": 0.04}, "gap_eV": {"r²SCAN+rVV10": 1.48, "HSE06-D3(BJ)": 1.89}, "band_edges_from_the_vacuum_eV": {"r²SCAN+rVV10": {"highest_filled": -6.31, "lowest_empty": -4.83}, "HSE06-D3(BJ)": {"highest_filled": -6.61, "lowest_empty": -4.71}}, "dipole_e_Å": -0.9}, "the free molecule": {"bonded_neighbours_Å": {"As81": "H83 1.52, H84 1.52, H82 1.52"}, "loewdin_charges_e": {"As81": 0.09, "mean of all atoms": 0.04}, "homo_lumo_gap_eV": {"r²SCAN+rVV10": 6.8, "HSE06-D3(BJ)": 6.86}}, "the bound molecule": {"bonded_neighbours_Å": {"Cl73": "Si49 2.05", "Cl78": "Ge54 2.17", "As81": "H82 1.51, H84 1.52, H83 1.52"}, "loewdin_charges_e": {"Cl73": -0.16, "Cl78": -0.22, "As81": 0.08, "mean of all atoms": 0.04}, "gap_eV": {"r²SCAN+rVV10": 1.48, "HSE06-D3(BJ)": 1.89}, "dipole_e_Å": -0.9}}, "vibrations": {"method": "r²SCAN+rVV10, harmonic, with imaginary wavenumbers written as negative", "moving_atoms": "H3As", "zero_point_energy_less_the_reactants_eV": 0.02, "wavenumbers_per_cm": [2214, 2198, 2184, 1017, 1016, 924, 120, 90, 71, 32, 19, 16]}, "positions_Å": "Si49 6.04 5.09 15.12; Ge54 2.25 8.88 15.09; Cl73 5.55 5.63 17.04; Cl78 2.77 8.40 17.14; As81 3.05 6.04 19.88; H82 2.54 5.24 18.70; H83 2.64 4.95 20.86; H84 1.72 6.75 20.04"}, "reactions": [{"sort": "condensation of its As–H with the face's Cl", "equation": "Cl* + AsH₃ → AsH₂* + HCl", "reacting_bonds": {"where_the_path's_search_began": "in place of a Cl atom bonded to one Si", "bonds_to_form": ["H82–Cl79", "As81–Si55"], "bonds_to_break": ["Cl79–Si55", "H82–As81"]}, "outcome": "Two saddles were found on the path.", "values": [{"quantity": "barrier, from the bound molecule to the highest saddle", "eV": {"r²SCAN+rVV10": 1.0, "HSE06-D3(BJ)": 0.89, "optB88-vdW": 1.06, "rev-vdW-DF2": 0.99, "ωB97M-V": 1.14}, "agreement": "The slab's 5 methods with dispersion span 0.25 eV, or 25% of r²SCAN+rVV10's value."}, {"quantity": "energy of the highest saddle, from the reactants apart", "eV": {"r²SCAN+rVV10": 0.84, "HSE06-D3(BJ)": 0.69, "optB88-vdW": 0.85, "rev-vdW-DF2": 0.85, "ωB97M-V": 0.96}, "agreement": "The slab's 5 methods with dispersion agree on the sign, and span 0.27 eV, or 32% of r²SCAN+rVV10's value."}, {"quantity": "reaction energy with all the products on the surface, from the reactants apart", "eV": {"r²SCAN+rVV10": 0.24, "HSE06-D3(BJ)": 0.1, "optB88-vdW": 0.23, "rev-vdW-DF2": 0.26, "ωB97M-V": 0.19}, "agreement": "The slab's 5 methods with dispersion agree on the sign, and span 0.16 eV, or 67% of r²SCAN+rVV10's value."}, {"quantity": "reaction energy with the by-product in the gas, from the reactants apart", "eV": {"r²SCAN+rVV10": 0.27, "HSE06-D3(BJ)": 0.12, "optB88-vdW": 0.25, "rev-vdW-DF2": 0.24, "ωB97M-V": 0.24}, "agreement": "The slab's 5 methods with dispersion agree on the sign, and span 0.15 eV, or 56% of r²SCAN+rVV10's value."}, {"quantity": "desorption energy of the by-product, which includes the surface's relaxation afterwards, with no barrier searched for", "eV": {"r²SCAN+rVV10": 0.03, "HSE06-D3(BJ)": 0.01, "optB88-vdW": 0.02, "rev-vdW-DF2": -0.02, "ωB97M-V": 0.06}, "agreement": "The slab's 5 methods with dispersion lie on both sides of zero, and span 0.08 eV."}], "notes": ["Where two minima follow each other on the path, the saddle between them wasn't located. They can differ in conformation or in bonding."], "states": [{"state": "the path's start", "is": "a minimum", "energy_eV": -0.13, "lengths_Å": {"H82–Cl79": 3.32, "As81–Si55": 5.3, "Cl79–Si55": 2.05, "H82–As81": 1.52}, "bonded_neighbours_Å": {"Si55": "Cl79 2.05, Si47 2.35, Si48 2.36, Ge54 2.47", "Cl79": "Si55 2.05", "As81": "H82 1.52, H84 1.52, H83 1.52", "H82": "As81 1.52"}, "loewdin_charges_e": {"Si55": 0.4, "Cl79": -0.17, "As81": 0.08, "H82": 0.02, "mean of all atoms": 0.04}, "gap_eV": {"r²SCAN+rVV10": 1.48, "HSE06-D3(BJ)": 1.89}, "dipole_e_Å": -0.89}, {"state": "saddle 1", "is": "a saddle", "energy_eV": 0.59, "lengths_Å": {"H82–Cl79": 3.21, "As81–Si55": 2.42, "Cl79–Si55": 2.7, "H82–As81": 1.49}, "angles_deg": {"Si55–Cl79–H82": 66, "As81–H82–Cl79": 67, "Cl79–Si55–As81": 71, "H82–As81–Si55": 110}, "imaginary_wavenumber_per_cm": 86, "bonded_neighbours_Å": {"Si55": "Si47 2.33, Si48 2.36, As81 2.42, Ge54 2.48, Cl79 2.70", "Cl79": "Si55 2.70", "As81": "H84 1.49, H82 1.49, H83 1.50, Si55 2.42", "H82": "As81 1.49"}, "loewdin_charges_e": {"Si55": 0.23, "Cl79": -0.47, "As81": 0.5, "H82": 0.08, "mean of all atoms": 0.04}, "gap_eV": {"r²SCAN+rVV10": 1.48, "HSE06-D3(BJ)": 1.9}, "dipole_e_Å": -0.42}, {"state": "intermediate 1", "is": "a minimum", "energy_eV": 0.37, "lengths_Å": {"H82–Cl79": 3.07, "As81–Si55": 2.41, "Cl79–Si55": 3.27, "H82–As81": 1.49}, "other_bonds_since_the_reactants": "Si47–Cl79 formed"}, {"state": "intermediate 2", "is": "a minimum", "energy_eV": 0.37, "lengths_Å": {"H82–Cl79": 3.03, "As81–Si55": 2.41, "Cl79–Si55": 3.27, "H82–As81": 1.49}, "other_bonds_since_the_reactants": "Si47–Cl79 formed"}, {"state": "saddle 2", "is": "a saddle", "energy_eV": 0.84, "lengths_Å": {"H82–Cl79": 1.79, "As81–Si55": 2.37, "Cl79–Si55": 3.62, "H82–As81": 1.6}, "angles_deg": {"Si55–Cl79–H82": 57, "As81–H82–Cl79": 144, "Cl79–Si55–As81": 61, "H82–As81–Si55": 98}, "imaginary_wavenumber_per_cm": 335, "bonded_neighbours_Å": {"Si55": "Si47 2.35, Si48 2.36, As81 2.37, Ge54 2.45", "Cl79": "none", "As81": "H84 1.49, H83 1.49, H82 1.60, Si55 2.37", "H82": "As81 1.60"}, "loewdin_charges_e": {"Si55": 0.11, "Cl79": -0.39, "As81": 0.37, "H82": 0.13, "mean of all atoms": 0.04}, "gap_eV": {"r²SCAN+rVV10": 1.51, "HSE06-D3(BJ)": 1.92}, "dipole_e_Å": -0.48}, {"state": "the path's end", "is": "a minimum", "energy_eV": 0.24, "lengths_Å": {"H82–Cl79": 1.32, "As81–Si55": 2.38, "Cl79–Si55": 3.7, "H82–As81": 3.32}, "bonded_neighbours_Å": {"Si55": "Si47 2.36, Si48 2.37, As81 2.38, Ge54 2.46", "Cl79": "H82 1.32", "As81": "H83 1.52, H84 1.52, Si55 2.38", "H82": "Cl79 1.32"}, "loewdin_charges_e": {"Si55": 0.14, "Cl79": -0.18, "As81": 0.08, "H82": 0.23, "mean of all atoms": 0.04}, "gap_eV": {"r²SCAN+rVV10": 1.54, "HSE06-D3(BJ)": 1.95}, "dipole_e_Å": -0.72}, {"state": "the surface after the step", "is": "a minimum", "lengths_Å": {"As81–Si55": 2.37}, "bonded_neighbours_Å": {"Si55": "Si47 2.36, Si48 2.37, As81 2.37, Ge54 2.47", "As81": "H84 1.52, H83 1.52, Si55 2.37"}, "loewdin_charges_e": {"Si55": 0.13, "As81": 0.09, "mean of all atoms": 0.04}, "gap_eV": {"r²SCAN+rVV10": 1.52, "HSE06-D3(BJ)": 1.93}, "band_edges_from_the_vacuum_eV": {"r²SCAN+rVV10": {"highest_filled": -6.11, "lowest_empty": -4.59}, "HSE06-D3(BJ)": {"highest_filled": -6.39, "lowest_empty": -4.46}}, "dipole_e_Å": -0.76}, {"state": "the leaving gas", "is": "a molecule of HCl", "lengths_Å": {"H82–Cl79": 1.28}, "bonded_neighbours_Å": {"Cl79": "H82 1.28", "H82": "Cl79 1.28"}, "loewdin_charges_e": {"Cl79": -0.19, "H82": 0.28, "mean of all atoms": 0.05}, "homo_lumo_gap_eV": {"r²SCAN+rVV10": 7.77, "HSE06-D3(BJ)": 8.29}}], "vibrations_at_its_top": {"method": "r²SCAN+rVV10, harmonic, with imaginary wavenumbers written as negative", "moving_atoms": "H3AsClSi", "zero_point_energy_less_the_reactants_eV": -0.01, "wavenumbers_per_cm": [2289, 2259, 1492, 926, 899, 580, 516, 407, 362, 321, 293, 166, 137, 119, 86, 75, 44, -318]}, "positions_Å": {"saddle 2": "Si47 -1.37 9.66 14.07; Si48 1.43 12.37 13.80; Ge54 2.31 8.80 15.03; Si55 0.59 10.55 15.04; Cl79 -2.86 10.92 16.07; As81 0.11 11.04 17.31; H82 -1.48 11.08 17.20; H83 0.71 9.97 18.17; H84 0.81 12.29 17.76", "the surface after the step": "Si47 -1.27 9.65 13.92; Si48 1.42 12.34 13.83; Ge54 2.25 8.88 15.07; Si55 0.49 10.61 15.15; As81 -0.04 11.19 17.39; H83 -0.30 9.72 17.69; H84 1.42 11.06 17.78"}}, {"sort": "scission of its As–H bond", "equation": "AsH₃ → AsH₂* + H*", "reacting_bonds": {"where_the_path's_search_began": "with the molecule's As brought to a Si atom bonded to one Cl, two Ge and one Si, and its H to a Ge atom bonded to one Cl, two Ge and one Si, across the bond between those", "bonds_to_form": ["As81–Si49", "H83–Ge52"], "bonds_to_break": ["As81–H83"], "bonds_free_to_break_or_stay": ["Si49–Ge52"]}, "outcome": "One saddle was found on the path.", "values": [{"quantity": "barrier, from the bound molecule to the highest saddle", "eV": {"r²SCAN+rVV10": 1.59, "HSE06-D3(BJ)": 1.55, "optB88-vdW": 1.58, "rev-vdW-DF2": 1.55, "ωB97M-V": 1.82}, "agreement": "The slab's 5 methods with dispersion span 0.27 eV, or 17% of r²SCAN+rVV10's value."}, {"quantity": "energy of the highest saddle, from the reactants apart", "eV": {"r²SCAN+rVV10": 1.44, "HSE06-D3(BJ)": 1.34, "optB88-vdW": 1.38, "rev-vdW-DF2": 1.41, "ωB97M-V": 1.65}, "agreement": "The slab's 5 methods with dispersion agree on the sign, and span 0.31 eV, or 22% of r²SCAN+rVV10's value."}, {"quantity": "reaction energy with all the products on the surface, from the reactants apart", "eV": {"r²SCAN+rVV10": 0.23, "HSE06-D3(BJ)": 0.09, "optB88-vdW": 0.21, "rev-vdW-DF2": 0.28, "ωB97M-V": 0.14}, "agreement": "The slab's 5 methods with dispersion agree on the sign, and span 0.19 eV, or 83% of r²SCAN+rVV10's value."}], "states": [{"state": "the saddle", "is": "a saddle", "energy_eV": 1.44, "lengths_Å": {"As81–Si49": 2.37, "H83–Ge52": 1.95, "As81–H83": 1.61, "Si49–Ge52": 3.26}, "angles_deg": {"H83–As81–Si49": 88, "Ge52–Si49–As81": 66, "As81–H83–Ge52": 124, "Si49–Ge52–H83": 60}, "imaginary_wavenumber_per_cm": 790, "bonded_neighbours_Å": {"Si49": "Cl73 2.09, Si42 2.35, As81 2.37, Ge41 2.40", "Ge52": "H83 1.95, Cl76 2.20, Ge44 2.43, Ge45 2.45", "As81": "H84 1.50, H82 1.54, H83 1.61, Si49 2.37", "H83": "As81 1.61, Ge52 1.95"}, "loewdin_charges_e": {"Si49": 0.42, "Ge52": 0.13, "As81": 0.37, "H83": 0.06, "mean of all atoms": 0.04}, "gap_eV": {"r²SCAN+rVV10": 1.49, "HSE06-D3(BJ)": 1.88}, "dipole_e_Å": -0.54}, {"state": "the path's end", "is": "a minimum", "energy_eV": 0.23, "lengths_Å": {"As81–Si49": 2.39, "H83–Ge52": 1.56, "As81–H83": 2.7, "Si49–Ge52": 3.59}, "bonded_neighbours_Å": {"Si49": "Cl73 2.10, Si42 2.38, As81 2.39, Ge41 2.42", "Ge52": "H83 1.56, Cl76 2.15, Ge44 2.40, Ge45 2.42", "As81": "H82 1.52, H84 1.52, Si49 2.39", "H83": "Ge52 1.56"}, "loewdin_charges_e": {"Si49": 0.43, "Ge52": 0.41, "As81": 0.09, "H83": -0.1, "mean of all atoms": 0.04}, "gap_eV": {"r²SCAN+rVV10": 1.54, "HSE06-D3(BJ)": 1.95}, "dipole_e_Å": -0.77}]}], "other_sorts_that_were_searched": [{"sort": "a swap of its H for the face's Cl", "equation": "Cl* + AsH₃ → H* + AsH₂Cl", "outcome": "The potential ranked it behind those above, so DFT didn't follow it."}], "rates": {"about": "Rates are by transition-state theory, from each named method's energies on r²SCAN+rVV10's structures, with a value for each temperature. The spread is the range of the methods' logarithms. rev-vdW-DF2 and optB88-vdW are close kin, so their agreement shows little. Gases are ideal, with their translation, rigid rotation, symmetry number and spin. Calculated vibrations are r²SCAN+rVV10's harmonic ones, of the whole molecule and of the surface's light atoms that it engages. A small imaginary one counts as real, and any under 50 cm⁻¹ is raised to that. Estimated vibrations come from a rule of ours, which turns a gas's rigid motions into soft vibrations and is fitted to calculated ones, so their prefactors are only typical ones. On 919 calculated states, most of them outside that fit, it misses the free energy's thermal part by 12% on average (about 13-fold in a rate at 280 °C), and by far more with bulky ligands, so it's shifted to match a like calculated state where there is one. Every site is taken to cover 0.2 nm², to match the calculated one, to ignore its neighbours and to trap each molecule that strikes it while it's empty. Desorption follows from that by detailed balance. “At once” marks a constant over kT/h, about 10¹³ s⁻¹, where this theory fails and no spread is given. A reaction's rate is how fast an unreacted site is converted for good, if that were its only reaction. A product can fall back until its by-product leaves, or until a further step uses it up, which is assumed to take a second. Only the time that a site spends unreacted is counted, so a rate can exceed that step's. The rate includes the wait for a molecule, so it can't exceed the collisions, and methods that all reach that limit may still differ on the barrier. Tunnelling, other conformers and a weakly bound molecule's free gliding are left out, so the spread isn't the whole error. These are single steps on an ideal face, and not rates of growth.", "celsius": [150, 250, 350, 450], "gas_pressure_Pa": 10, "log10_collisions_with_a_site_per_second": [4.5, 4.4, 4.4, 4.3], "the_whole_molecule": {"vibrations": "calculated", "entropy_of_adsorption_J_per_mol_K_at_250_C_and_1_bar": -106, "desorption": {"log10_rate_constant_per_second": {"r²SCAN+rVV10": ["at once", "at once", "at once", "at once"], "rev-vdW-DF2": ["at once", "at once", "at once", "at once"], "optB88-vdW": [12.7, 12.9, 13.0, 13.1], "HSE06-D3(BJ)": [12.6, 12.8, 13.0, 13.0], "ωB97M-V": ["at once", "at once", "at once", "at once"]}}, "log10_share_of_sites_taken_if_it_did_not_react": {"r²SCAN+rVV10": [-8.7, -8.9, -9.0, -9.1], "rev-vdW-DF2": [-8.9, -9.1, -9.1, -9.2], "optB88-vdW": [-8.2, -8.5, -8.6, -8.7], "HSE06-D3(BJ)": [-8.1, -8.4, -8.6, -8.7], "ωB97M-V": [-8.6, -8.8, -8.9, -9.0], "spread": [0.8, 0.7, 0.5, 0.5]}}, "reactions": [{"equation": "Cl* + AsH₃ → AsH₂* + HCl", "vibrations": "calculated", "over_its_transition_state_from_the_bound_molecule": {"log10_prefactor_per_second_at_250_C": 10.8, "arrhenius_activation_energy_eV_at_250_C": {"r²SCAN+rVV10": 0.95, "rev-vdW-DF2": 0.94, "optB88-vdW": 1.01, "HSE06-D3(BJ)": 0.85, "ωB97M-V": 1.09}, "log10_rate_constant_per_second": {"r²SCAN+rVV10": [-0.5, 1.7, 3.1, 4.2], "rev-vdW-DF2": [-0.4, 1.8, 3.2, 4.3], "optB88-vdW": [-1.2, 1.1, 2.7, 3.8], "HSE06-D3(BJ)": [0.8, 2.7, 4.0, 4.9], "ωB97M-V": [-2.1, 0.4, 2.0, 3.3], "spread": [2.9, 2.3, 2.0, 1.6]}}, "log10_reverse_rate_constant_per_second": {"r²SCAN+rVV10": [6.4, 7.6, 8.5, 9.2], "rev-vdW-DF2": [6.6, 7.8, 8.7, 9.3], "optB88-vdW": [6.1, 7.4, 8.3, 9.0], "HSE06-D3(BJ)": [6.6, 7.9, 8.7, 9.3], "ωB97M-V": [4.3, 6.0, 7.1, 8.0], "spread": [2.3, 1.9, 1.6, 1.3]}, "desorption_of_its_by_product": "at once", "log10_chance_that_a_colliding_molecule_reacts_before_it_leaves": {"r²SCAN+rVV10": [-13.7, -11.7, -10.3, -9.2], "rev-vdW-DF2": [-13.8, -11.7, -10.3, -9.2], "optB88-vdW": [-13.8, -11.8, -10.3, -9.3], "HSE06-D3(BJ)": [-11.8, -10.2, -9.0, -8.1], "ωB97M-V": [-15.1, -12.8, -11.2, -10.0], "spread": [3.3, 2.6, 2.2, 1.9]}, "log10_rate_per_site_per_second_if_it_were_the_only_reaction": {"r²SCAN+rVV10": [-9.3, -7.3, -5.9, -4.9], "rev-vdW-DF2": [-9.3, -7.3, -5.9, -4.9], "optB88-vdW": [-9.4, -7.4, -6.0, -4.9], "HSE06-D3(BJ)": [-7.4, -5.7, -4.6, -3.8], "ωB97M-V": [-10.7, -8.4, -6.8, -5.7], "spread": [3.3, 2.7, 2.2, 1.9]}}, {"equation": "AsH₃ → AsH₂* + H*", "note": "By r²SCAN+rVV10 at 250 °C its product mostly falls back, so its rate rests on the assumed further step, and would be higher if that is quicker.", "vibrations": "calculated and estimated", "over_its_transition_state_from_the_bound_molecule": {"log10_prefactor_per_second_at_250_C": 10.8, "log10_rate_constant_per_second": {"r²SCAN+rVV10": [-7.6, -4.1, -1.7, 0.1], "rev-vdW-DF2": [-7.0, -3.6, -1.3, 0.4], "optB88-vdW": [-7.4, -3.9, -1.6, 0.1], "HSE06-D3(BJ)": [-7.1, -3.6, -1.3, 0.4], "ωB97M-V": [-10.3, -6.3, -3.5, -1.5], "spread": [3.3, 2.7, 2.2, 1.9]}}, "log10_rate_per_site_per_second_if_it_were_the_only_reaction": {"r²SCAN+rVV10": [-16.4, -15.1, -14.8, -14.5], "rev-vdW-DF2": [-16.5, -15.7, -15.2, -14.9], "optB88-vdW": [-15.9, -15.0, -14.7, -14.4], "HSE06-D3(BJ)": [-15.2, -13.8, -13.6, -13.5], "ωB97M-V": [-18.9, -15.1, -14.0, -13.9], "spread": [3.7, 1.9, 1.6, 1.4]}}]}, "run_times": ["placing of the adsorbate's starts, by geometry alone: 3 s on 4 vCPUs (Intel Xeon).", "relaxations with a learned potential, and not DFT, 2 runs (84 atoms): 1 to 20 s each on one shared H100.", "anneals by molecular dynamics, and relaxations with a learned potential, and not DFT, 3 runs (82 to 84 atoms): 13 to 25 s each on one shared H100.", "search for poses with the learned potential PET-MAD-S 1.6.0 and D3 (84 atoms): 773 s on 16 vCPUs (AMD EPYC).", "r²SCAN+rVV10 relaxation, with the learned potential PET-MAD choosing the steps, 12 runs (80 to 84 atoms): 34 to 167 s each on 16 vCPUs (AMD EPYC, Intel Xeon).", "r²SCAN+rVV10 single point, with a search for lower electronic states, 15 runs (80 to 84 atoms): 84 to 286 s each on 16 vCPUs (AMD EPYC, Intel Xeon).", "r²SCAN+rVV10 relaxation of a molecule in the DFT code, with the learned potential PET-MAD choosing the steps, 2 runs (2 to 4 atoms): 99 to 185 s each on 8 vCPUs (Intel Xeon).", "r²SCAN+rVV10 single point of a molecule in the DFT code, with a search for lower electronic states, 2 runs (2 to 4 atoms): 15 to 82 s each on 8 vCPUs (AMD EPYC, Intel Xeon).", "search for the step's paths with the learned potential PET-MAD and D3(BJ), 3 runs (84 atoms): 1,881 to 2,443 s each on 16 vCPUs (AMD EPYC).", "first guesses at the step's saddles with the learned potential PET-MAD and D3(BJ), 3 runs (84 atoms): 167 to 346 s each on 16 vCPUs (AMD EPYC, Intel Xeon).", "searches for saddles and their ends with a learned potential, and not DFT, 9 runs (84 atoms): 8 to 168 s each on one shared H100.", "turning groups about their bonds, with no energies, 3 runs: 2 to 4 s each on 4 vCPUs (AMD EPYC, Intel Xeon).", "checks of the proposed structures with the learned potential PET-MAD and D3(BJ), 3 runs (84 atoms): 52 to 737 s each on 8 vCPUs (AMD EPYC).", "r²SCAN+rVV10 search for saddles and their ends in the DFT code, with the learned potential PET-MAD choosing the steps, 2 runs (84 atoms): 681 to 1,477 s each on 32 vCPUs (AMD EPYC, Intel Xeon).", "rev-vdW-DF2 single point of a molecule in the DFT code, with a search for lower electronic states, 2 runs (2 to 4 atoms): 11 to 46 s each on 8 vCPUs (AMD EPYC, Intel Xeon).", "optB88-vdW single point of a molecule in the DFT code, with a search for lower electronic states, 2 runs (2 to 4 atoms): 13 to 43 s each on 8 vCPUs (AMD EPYC, Intel Xeon).", "HSE06-D3(BJ) single point of a molecule in the DFT code, with a search for lower electronic states, 2 runs (2 to 4 atoms): 12 to 48 s each on 8 vCPUs (AMD EPYC, Intel Xeon).", "ωB97M-V single point of a molecule in the DFT code, with a search for lower electronic states, 2 runs (2 to 4 atoms): 31 to 79 s each on 8 vCPUs (AMD EPYC, Intel Xeon).", "rev-vdW-DF2 single point, with a search for lower electronic states, 2 runs (80 to 84 atoms): 113 to 247 s each on 16 vCPUs (Intel Xeon).", "optB88-vdW single point, with a search for lower electronic states, 2 runs (80 to 84 atoms): 67 to 242 s each on 16 vCPUs (AMD EPYC, Intel Xeon).", "HSE06-D3(BJ) single point, with a search for lower electronic states, 2 runs (80 to 84 atoms): 420 to 1,186 s each on 16 vCPUs (AMD EPYC, Intel Xeon).", "ωB97M-V single point, with a search for lower electronic states, 2 runs (80 to 84 atoms): 2,289 to 4,721 s each on 16 vCPUs (Intel Xeon).", "rev-vdW-DF2 single points on 5 structures in the DFT code, with a search for lower electronic states (84 atoms): 352 s on 16 vCPUs (AMD EPYC).", "optB88-vdW single points on 5 structures in the DFT code, with a search for lower electronic states (84 atoms): 691 s on 16 vCPUs (Intel Xeon).", "HSE06-D3(BJ) single points on 5 structures in the DFT code, with a search for lower electronic states (84 atoms): 5,860 s on 16 vCPUs (Intel Xeon).", "ωB97M-V single points on 5 structures in the DFT code, with a search for lower electronic states (84 atoms): 22,443 s on 16 vCPUs (Intel Xeon).", "rev-vdW-DF2 single points on 3 structures in the DFT code, with a search for lower electronic states (84 atoms): 520 s on 16 vCPUs (Intel Xeon).", "optB88-vdW single points on 3 structures in the DFT code, with a search for lower electronic states (84 atoms): 271 s on 16 vCPUs (Intel Xeon).", "HSE06-D3(BJ) single points on 3 structures in the DFT code, with a search for lower electronic states (84 atoms): 2,739 s on 16 vCPUs (Intel Xeon).", "ωB97M-V single points on 3 structures in the DFT code, with a search for lower electronic states (84 atoms): 10,750 s on 16 vCPUs (Intel Xeon).", "r²SCAN+rVV10 force constants by finite differences in the DFT code, 6 runs (80 to 84 atoms): 557 to 1,008 s each on 16 vCPUs (Intel Xeon).", "r²SCAN+rVV10 force constants by finite differences in the DFT code, 2 runs (2 to 4 atoms): 46 to 244 s each on 8 vCPUs (Intel Xeon)."]}